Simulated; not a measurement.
{"formula": "Tl2MnGaO6", "space_group": "P1", "property": "electric field gradients and quadrupole couplings", "method": {"name": "r²SCAN", "program": "dft", "known_error": "In our tests on 74 crystals, none a known magnet or with a U, 83 quadrupole couplings lay typically 10% from the measured ones, but small ones can be far off, and in four salts with nearly degenerate d orbitals Fe's Mössbauer splittings were mostly 1.6 to 3 times too large."}, "notes": ["The gradients are for atoms at rest. Vzz is the tensor's principal value of largest size. A coupling is the size of eQVzz/h, for the isotope's tabulated quadrupole moment Q (Stone, IAEA, INDC(NDS)-0833, 2021). A site's number counts its element's sites in the structure's order.", "Spin–orbit coupling is left out, which can move the gradients at and beside Tl. In our tests it moved some heavy elements' by next to nothing, and Bi's in Bi₂Se₃ by over half.", "We haven't compared a gradient at Tl1 and Tl2 with measurement, so the known error doesn't cover it.", "The gradients are those of the magnetic state, whose order, uneven filling of the orbitals or slight distortion can give a site a gradient or an asymmetry that the structure's symmetry forbids. Where it makes a site's atoms differ, the largest is given. An NQR line leaves out the hyperfine field of that order, which would split it.", "The remaining notes are on the crystal's structure and ground state.", "r²SCAN can choose the wrong magnetic order, or give one to a crystal that really has none."], "caution": "Some of these results are doubtful; see the notes after them.", "structure": {"cell": {"a": 5.303, "b": 5.408, "c": 5.429, "alpha": 61.45, "beta": 89.96, "gamma": 61.94}, "sites": [["Tl", "1a", 0, 0, 0], ["Tl", "1a", 0.4863, 0.0083, 0.4965], ["Mn", "1a", 0.2609, 0.4733, 0.8061], ["Ga", "1a", 0.7596, 0.4702, 0.3046], ["O", "1a", 0.039, 0.34, 0.0819], ["O", "1a", 0.1236, 0.3382, 0.5933], ["O", "1a", 0.4094, 0.5588, 0.0663], ["O", "1a", 0.5097, 0.5646, 0.5725], ["O", "1a", 0.6406, 0.9304, 0.1038], ["O", "1a", 0.8892, 0.9979, 0.5725]], "relaxed_in": "r²SCAN", "starting_structure": "a calculated one from the Alexandria database"}, "values": {"sites": {"Tl1": {"Vzz_1e21_V_per_m2": 31.8, "asymmetry": 0.3}, "Tl2": {"Vzz_1e21_V_per_m2": 33.7, "asymmetry": 0.22}, "Mn": {"Vzz_1e21_V_per_m2": -2.12, "asymmetry": 0.28, "isotope": "55Mn", "quadrupole_coupling_size_MHz": 16.9, "highest_NQR_line_MHz": 5.0}, "Ga": {"Vzz_1e21_V_per_m2": -5.07, "asymmetry": 0.16, "Vzz_axis": "towards a neighbouring O", "isotope": "69Ga", "quadrupole_coupling_size_MHz": 21.0, "highest_NQR_line_MHz": 10.5}, "O1": {"Vzz_1e21_V_per_m2": -5.76, "asymmetry": 0.25, "isotope": "17O", "quadrupole_coupling_size_MHz": 3.57, "highest_NQR_line_MHz": 1.06}, "O2": {"Vzz_1e21_V_per_m2": -5.53, "asymmetry": 0.45, "isotope": "17O", "quadrupole_coupling_size_MHz": 3.43, "highest_NQR_line_MHz": 0.991}, "O3": {"Vzz_1e21_V_per_m2": -7.21, "asymmetry": 0.13, "isotope": "17O", "quadrupole_coupling_size_MHz": 4.47, "highest_NQR_line_MHz": 1.33}, "O4": {"Vzz_1e21_V_per_m2": -7.28, "asymmetry": 0.3, "isotope": "17O", "quadrupole_coupling_size_MHz": 4.51, "highest_NQR_line_MHz": 1.33}, "O5": {"Vzz_1e21_V_per_m2": 6.66, "asymmetry": 0.96, "isotope": "17O", "quadrupole_coupling_size_MHz": 4.13, "highest_NQR_line_MHz": 1.1}, "O6": {"Vzz_1e21_V_per_m2": -5.79, "asymmetry": 0.97, "isotope": "17O", "quadrupole_coupling_size_MHz": 3.59, "highest_NQR_line_MHz": 0.953}}}, "ground_state": {"method": "r²SCAN", "program": "dft", "energy_above_hull_meV_per_atom": 98, "magnetic_order": "antiferromagnetic", "kind_of_order_is_decided_in_this_method": false}, "notes_on_the_results": {"notes": ["By Löwdin's projections, Ga's p orbital along the axis of Vzz holds 0.45 electrons, and the two across it 0.43 each on average. These counts move charge from anions to cations, so they compare only between sites with like neighbours, and to about 0.03 electron. In our tests an imbalance of under 0.2 electron followed the gradient poorly.", "Where the asymmetry is near 1, Vzz's sign and axis say little.", "The remaining notes are on the crystal's structure and ground state.", "The magnetic order is undecided, since the lowest states are too close to rank with confidence.", "Without a U, the gap in r²SCAN of a compound with moments on an open d shell can be several times too narrow."]}, "run_times": {"this_property": ["r²SCAN single point with electric field gradients, 2 runs (20 atoms, spin-polarised): 3.8 min (450 k-points) and 6.8 min (792 k-points) on 16 vCPUs (Intel Xeon).", "r²SCAN single point (20 atoms, 450 k-points, spin-polarised): 1.7 min on 16 vCPUs (AMD EPYC).", "Together these used 3.3 vCPU-hours."]}}